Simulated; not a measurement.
{"formula": "CaFe2As2", "space_group": "I4/mmm", "property": "surface energy and work function", "of": {"face": "(0 0 1)", "termination": "half a plane of Ca, with As at 1.63 Å beneath it as cut"}, "method": {"name": "r²SCAN on a slab", "program": "dft", "known_error": "In our r²SCAN tests on four faces of Fe and Ni, work functions were 0.25 to 1.0 eV too low, and Fe's mean surface energy matched measurement; other magnets' are untested."}, "notes": ["The slab was started in the crystal's magnetic order, and no other was tried at the face.", "The surface stress is rough: in our test on one face of a metal, it went from 0.8 to 1.9 N/m with the mesh and the thickness.", "The moments are sizes, for each element's outermost atoms, however deep those lie. Each is within a sphere whose radius is about 0.4 of its atom's shortest bond, so a change in that bond at the face changes the value by that alone.", "The cut leaves half of one plane on each side, and a face that ends in a whole plane can have very different values.", "The cut breaks 26.4 Ca–As (3.15 to 3.25 Å) bonds per nm², for the two new faces together.", "The slab is bare and stoichiometric. A learned potential (PET-OMat) chose its cut and starting positions, from which r²SCAN relaxed it. A reconstruction may have been missed, and no other thickness was tried.", "The remaining notes are on the crystal's structure and ground state.", "r²SCAN puts the magnetic metals Cr, Fe and Co too low in energy beside many of their compounds, so one that has been made can seem unstable, most of all where that element is among its competing phases.", "In square sheets of Fe in tetrahedra, r²SCAN gives moments that are too large, and often a gap. Real crystals with such sheets are mostly metals, with smaller moments or, as in FeSe and LiFeAs, no magnetic order.", "r²SCAN can give a metal moments that are too large, or that the real one lacks, and can choose the wrong order."], "caution": "The crystal's structure or ground state is in some doubt; see the notes after the results.", "values": {"surface_energy_J_per_m2": 0.61, "work_function_eV": 1.77, "tensile_surface_stress_averaged_over_directions_N_per_m": -0.3, "outer_atoms_move_out_from_slab_middle_A": {"Ca": -0.64}, "moment_within_spheres_of_topmost_atoms_μB": {"Fe": 2.83}, "their_moment_within_spheres_in_the_crystal_μB": {"Fe": 2.8}}, "measured": ["Measured: work function 2.7 eV (122-type iron arsenide, (001) face, photoemission spectroscopy)."], "structure": {"cell": {"a": 3.896, "c": 12.245}, "sites": [["Ca", "2a", 0, 0, 0], ["Fe", "4d", 0, 0.5, 0.25], ["As", "4e", 0, 0, 0.3672]], "relaxed_in": "r²SCAN", "starting_structure": "a calculated one from the Materials Project", "slab": {"atoms": 30, "thickness_A": 18.4, "surface_cell": {"a": 5.62, "b": 5.4, "gamma": 90.0}}}, "ground_state": {"method": "r²SCAN", "program": "dft", "energy_above_hull_meV_per_atom": 7, "magnetic_order": "antiferromagnetic"}, "notes_on_the_results": {"notes": ["Another cut of this face gives 0.99 J/m², as the mean of its two sides.", "The remaining notes are on the crystal's structure and ground state.", "In its magnetic order, a distortion strains the crystal by up to 2.1%, which is averaged out in the structure that is given."]}, "run_times": {"this_property": ["The learned potential PET-OMat, first guess at the structure, which DFT may not use (10 atoms): 10 s on 4 vCPUs (AMD EPYC).", "The learned potential PET-OMat, screening and relaxations of candidate slabs, 4 runs: from 8 s (at most 97 atoms) to 3.4 min (at most 96 atoms, 12 faces) on 16 vCPUs (AMD EPYC), summing to 5.4 min.", "r²SCAN relaxation in a fixed cell, 5 runs (spin-polarised, cell with vacuum): from 70 s (30 atoms, 49 k-points, 5 steps) to 25 min (60 atoms, 18 k-points, 16 steps) on 16 vCPUs (AMD EPYC), summing to 33 min.", "r²SCAN single point, 9 runs (spin-polarised): from 48 s (10 atoms, 1,210 k-points) to 9.0 min (60 atoms, 36 k-points, cell with vacuum) on 16 vCPUs (AMD EPYC), summing to 25 min.", "Together these used 17 vCPU-hours.", "These runs were for 5 cuts of its faces together."]}}